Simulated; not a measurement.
{"formula": "BaIrBi3", "space_group": "Pmn2_1", "property": "Mössbauer parameters", "of": {"nucleus": "193Ir"}, "method": {"name": "r²SCAN+rVV10", "program": "dft", "known_error": "These runs use's own PAW data, which differ from the ground state's."}, "notes": ["Spin–orbit coupling is left out, which can move the gradients at and beside Ir and Bi. In our tests it moved some heavy elements' by next to nothing, and Bi's in Bi₂Se₃ by over half.", "Where the asymmetry is near 1, the signs and Vzz's axis say little."], "structure": {"cell": {"a": 7.054, "b": 6.521, "c": 6.513}, "sites": [["Ba", "2a", 0, 0.1473, 0], ["Ir", "2a", 0, 0.5982, 0.2602], ["Bi", "2a", 0, 0.8823, 0.5503], ["Bi", "4b", 0.2457, 0.3334, 0.4541]], "relaxed_in": "r²SCAN+rVV10", "starting_structure": "a calculated one from the Alexandria database"}, "values": {"sites": {"Ir": {"isomer_shift_mm_per_s": -0.66, "quadrupole_splitting_mm_per_s": -1.46, "Vzz_1e21_V_per_m2": -8.55, "asymmetry": 0.83, "Vzz_axis": "towards a neighbouring Bi"}}}, "ground_state": {"method": "r²SCAN+rVV10", "program": "dft", "energy_above_hull_meV_per_atom": 108, "magnetic_order": "none"}, "notes_on_the_results": {"notes": ["The parameters are for atoms at rest. Velocities are for the γ ray of 73 keV. The splitting has the sign of eQVzz, for the ground level's tabulated quadrupole moment Q of +751 mb (Stone, IAEA, INDC(NDS)-0833, 2021).", "By Löwdin's projections in the DFT code, Ir's d orbitals hold 8.23 electrons, and dxy + dx²−y² − (dxz + dyz)/2 − dz² is −0.10, with z along the axis of Vzz. These counts move charge from anions to cations, so they compare only between sites with like neighbours, and to about 0.03 electron. A positive imbalance makes Vzz more positive, but uneven p orbitals, which aren't counted, often outweigh it.", "The isomer shift is against Ir metal, from the density at the nucleus by a straight line that is fitted to the measured shifts of 7 sites. So few sites make the known error itself unsure, and five of them are complex ions, which we calculated in salts of our own choice."]}, "run_times": {"this_property": ["r²SCAN+rVV10 single point with electric field gradients (10 atoms, 1,296 k-points): 7.5 min on 4 vCPUs (Intel Xeon).", "r²SCAN+rVV10 single point with electric field gradients on a coarser k-mesh as a check (10 atoms, 588 k-points): 1.8 min on 4 vCPUs (Intel Xeon).", "r²SCAN+rVV10 single point (10 atoms, 300 k-points): 29 s on 16 vCPUs (Intel Xeon).", "Together these used 45 vCPU-minutes."]}}